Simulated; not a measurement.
{"formula": "Be2SnGeAs4", "space_group": "I-4", "property": "spin–orbit splittings at the band edges", "method": {"name": "r²SCAN with spin–orbit coupling", "program": "dft", "known_error": "In our tests on 11 semiconductors with no atom heavier than tellurium, r²SCAN's split-off energies were typically 5% under the measured ones (in Carrier and Wei, arXiv:cond-mat/0403409), while its gaps are usually too narrow, and its spin splittings have had only one test against measurement (Sakano et al., arXiv:1205.3005)."}, "notes": ["The bands, and so the gap, were made self-consistent with spin–orbit coupling, with no atom moved.", "Coordinates of k are in the reciprocal axes of the conventional cell.", "The remaining notes are on the crystal's structure and ground state.", "With spin–orbit coupling a gap in r²SCAN is usually too narrow, so it needn't be nearer the real one than the gap without."], "structure": {"cell": {"a": 5.509, "c": 11.078}, "sites": [["Be", "2a", 0, 0, 0], ["Be", "2c", 0, 0.5, 0.25], ["Sn", "2b", 0, 0, 0.5], ["Ge", "2d", 0, 0.5, 0.75], ["As", "8g", 0.21, 0.2363, 0.1298]], "relaxed_in": "r²SCAN", "starting_structure": "a calculated one from the Open Quantum Materials Database"}, "values": {"r²SCAN_gap_without_the_coupling_eV": 0.94, "r²SCAN_gap_with_the_coupling_eV": 0.83, "valence_top_at": "Γ", "conduction_bottom_at": "near k = (0, 0, 0.83)", "valence_split_off_energy_eV": 0.32, "valence_spin_splitting_meV": 0, "valence_spin_splitting_coefficient_α_eV_Å": 0.08, "conduction_spin_splitting_meV": 1}, "ground_state": {"method": "r²SCAN", "program": "dft", "energy_above_hull_meV_per_atom": 11, "magnetic_order": "none"}, "notes_on_the_results": {"notes": ["Without the coupling, the valence edge at Γ has three levels within 132 meV. With it, the second pair of levels there lies 79 meV lower than the first, and the third 381 meV lower. That fits one threefold level which the crystal field has split, with a split-off energy of 322 meV, though the levels' orbitals weren't examined.", "Without the coupling, the conduction edge isn't a threefold level that lies clear of the other bands, so it gets no split-off energy.", "Spins at the valence edge: the band's two branches lie within 1 meV of each other. Near Γ they part by 2αk, with a linear coefficient α of 0.08 eV Å across [0 0 1] and next to nothing along it. The two branches carry next to no spin.", "Spins at the conduction edge: the band's two branches lie within 1 meV of each other. The edge lies 0.099 Å⁻¹ from the zone-boundary point k = (0, 0, 1), where time reversal makes them meet, and 52 meV lower than the band there. That is more than the splitting, so the edge has been moved by something else, and no Rashba coefficient describes it. Close to that point the band's branches part by 2αk, with α of 0.09 eV Å across [0 0 1] and next to nothing along it, which doesn't count as the edge's.", "The remaining notes are on the crystal's structure and ground state.", "At its size, the gap in r²SCAN is typically 20 to 40% too narrow, by our tests, and can be under half the real one."]}, "run_times": {"this_property": ["r²SCAN+SOC single point with band energies (8 atoms, 5×5×5 k-mesh, with a search for the band edges): 3.3 min on 16 vCPUs (Intel Xeon)."]}}